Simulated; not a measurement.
{"formula": "WPd12In3", "space_group": "P4/mmm", "property": "electric field gradients and quadrupole couplings", "method": {"name": "r²SCAN", "program": "our DFT code", "known_error": "In our tests on 74 crystals, 83 quadrupole couplings of various elements lay typically 10% from the measured ones, and within 25% four times in five, though small ones can be far off."}, "notes": ["The gradients are for atoms at rest. Vzz is the tensor's principal value of largest size. A coupling is the size of eQVzz/h, for the isotope's tabulated quadrupole moment Q (Stone, IAEA, INDC(NDS)-0833, 2021). A site's number counts its element's sites in the structure's order.", "Spin–orbit coupling is left out, which can move the gradients at and beside W and In. In our tests it moved some heavy elements' by next to nothing, and Bi's in Bi₂Se₃ by over half.", "We haven't compared a gradient at W with measurement, so the known error doesn't cover it."], "caution": "Some of these results are doubtful; see the notes after them.", "structure": {"cell": {"a": 3.954, "c": 16.061}, "sites": [["W", "1a", 0, 0, 0], ["Pd", "1c", 0.5, 0.5, 0], ["Pd", "1d", 0.5, 0.5, 0.5], ["Pd", "2h", 0.5, 0.5, 0.2431], ["Pd", "4i", 0, 0.5, 0.1153], ["Pd", "4i", 0, 0.5, 0.3732], ["In", "1b", 0, 0, 0.5], ["In", "2g", 0, 0, 0.2516]], "relaxed_in": "r²SCAN", "starting_structure": "a calculated one from the Alexandria database"}, "values": {"sites": {"W": {"Vzz_1e21_V_per_m2": 3.7, "asymmetry": 0.0}, "Pd1": {"Vzz_1e21_V_per_m2": -8.57, "asymmetry": 0.0, "isotope": "105Pd", "quadrupole_coupling_size_MHz": 137, "highest_NQR_line_MHz": 41.0}, "Pd2": {"Vzz_1e21_V_per_m2": -6.67, "asymmetry": 0.0, "isotope": "105Pd", "quadrupole_coupling_size_MHz": 106, "highest_NQR_line_MHz": 31.9}, "Pd3": {"Vzz_1e21_V_per_m2": -6.89, "asymmetry": 0.0, "isotope": "105Pd", "quadrupole_coupling_size_MHz": 110, "highest_NQR_line_MHz": 33.0}, "Pd4": {"Vzz_1e21_V_per_m2": -8.39, "asymmetry": 0.45, "isotope": "105Pd", "quadrupole_coupling_size_MHz": 134, "highest_NQR_line_MHz": 38.8}, "Pd5": {"Vzz_1e21_V_per_m2": -5.51, "asymmetry": 0.18, "isotope": "105Pd", "quadrupole_coupling_size_MHz": 87.9, "highest_NQR_line_MHz": 26.2}, "In1": {"Vzz_1e21_V_per_m2": 0.33, "asymmetry": 0.0, "Vzz_axis": "along c", "isotope": "115In", "quadrupole_coupling_size_MHz": 6.23, "highest_NQR_line_MHz": 1.04}, "In2": {"Vzz_1e21_V_per_m2": 0.69, "asymmetry": 0.0, "Vzz_axis": "along c", "isotope": "115In", "quadrupole_coupling_size_MHz": 12.9, "highest_NQR_line_MHz": 2.16}}}, "ground_state": {"method": "r²SCAN", "program": "our DFT code", "energy_above_hull_meV_per_atom": 16, "magnetic_order": "none"}, "notes_on_the_results": {"notes": ["At In1, a coarser mesh of k-points changes the gradient by 8%.", "By Löwdin's projections, In1's p orbital along the axis of Vzz holds 0.67 electrons, and the two across it 0.67 each on average; In2's p orbital along the axis of Vzz holds 0.71 electrons, and the two across it 0.68 each on average. These counts move charge from anions to cations, so they compare only between sites with like neighbours, and to about 0.03 electron. In our tests an imbalance of under 0.2 electron followed the gradient poorly.", "The gradient at Pd1, Pd2, Pd3, Pd4 and Pd5 is what is left of large parts that cancel. In our repeats of gradients over 0.3 × 10²¹ V/m² that passed our other checks, our DFT code's and VASP's sizes differed by over a quarter at 3 of 36 sites of Pd and 12 of 55 of Pt.", "At W, Pd1, Pd2, Pd3, Pd4 and Pd5, a coarser mesh of k-points may change the gradient by up to a quarter, or by 0.04 × 10²¹ V/m² where it is small."]}, "run_times": {"this_property": ["Our DFT code, r²SCAN single point with electric field gradients, 2 runs (16 atoms): 16 s (507 k-points) and 27 s (768 k-points) on 16 vCPUs (Intel Xeon).", "Our DFT code, r²SCAN single point (16 atoms, 864 k-points): 24 s on 16 vCPUs (AMD EPYC).", "Together these used 18 vCPU-minutes."]}}